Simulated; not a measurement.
{"formula": "DyNiSb", "space_group": "F-43m", "property": "band gap under pressure", "method": {"name": "r²SCAN, from cells of slightly less and more volume with the shape and atoms relaxed, at 0 K", "program": "our DFT code", "known_error": "In our tests of r²SCAN on nine mostly stiff crystals without moments, the gap's dE/d ln V was on average 1.0 eV from the measured one and its dE/dP 7 meV per GPa, though a soft crystal's error per GPa can be many times that; none of those tests used our PAW files with 4f in the core."}, "notes": ["With 4f held in the core, the band edges are those of the other electrons, and the real crystal may have a 4f level between them.", "The slopes leave out spin–orbit coupling, which can change them.", "The remaining notes are on the crystal's structure and ground state.", "Dy is calculated as trivalent, with its 4f electrons held in the core, so their moment and levels are left out. Its PAW file is pslibrary's, regenerated with an added f projector that was set by agreement with VASP.", "The ground state's values with spin–orbit coupling are our DFT code's without it, plus the changes that VASP finds in r²SCAN, since our DFT code can't add it with our PAW files that hold 4f electrons in the core."], "caution": "Some of these results are doubtful; see the notes after them.", "values": {"gap_slope_with_pressure_meV_per_GPa": 6.0, "gap_slope_with_log_volume_eV": -0.6, "least_direct_gap_slope_with_log_volume_eV": -1.74, "hydrostatic_bulk_modulus_GPa": 101}, "structure": {"cell": {"a": 6.309}, "sites": [["Dy", "4a", 0, 0, 0], ["Ni", "4c", 0.25, 0.25, 0.25], ["Sb", "4b", 0.5, 0.5, 0.5]], "relaxed_in": "r²SCAN", "starting_structure": "a measured one from the Crystallography Open Database"}, "ground_state": {"method": "r²SCAN", "program": "our DFT code", "energy_above_hull_meV_per_atom": 0, "band_gap_eV": 0.42, "band_gap_with_spin_orbit_eV": 0.4, "magnetic_order_without_4f_moments": "none"}, "notes_on_the_results": {"notes": ["With 2% less and more volume (steps of 0.02 in ln V), and the shape and atoms relaxed, the pressure changes by +2.11 and −1.93 GPa, which is a bulk modulus of 101 GPa.", "The r²SCAN gap changes by +12 meV when squeezed and by −12 meV when stretched, so dE/d ln V is −0.60 eV and dE/dP is 6.0 meV per GPa.", "The least direct gap changes by +35 meV when squeezed and by −34 meV when stretched, so its dE/d ln V is −1.74 eV and its dE/dP is 17.2 meV per GPa.", "A slope of under 1 eV in the volume is within the method's error, so even its sign is unsure.", "The remaining notes are on the crystal's structure and ground state.", "Learned potentials relaxed some other structures of this formula and put them higher, and DFT didn't calculate them, so one may still be lower.", "Without spin–orbit coupling, a narrow gap in r²SCAN of a compound of Sb, Te, Hg or Tl can be too wide as well as too narrow."]}, "run_times": {"this_property": ["Our DFT code, r²SCAN relaxation in a fixed cell, 3 runs (3 atoms, 9×9×9 k-mesh, 1 step): 7 to 9 s each on 4 vCPUs (AMD EPYC), summing to 25 s.", "Our DFT code, r²SCAN single point with band energies, 3 runs (3 atoms, 7×7×7 k-mesh, bands at 34 k-points): 7 to 8 s each on 4 vCPUs (AMD EPYC), summing to 23 s.", "Together these used 3.2 vCPU-minutes."]}}